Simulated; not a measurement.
{"formula": "TiFeGe2", "space_group": "P4/nmm", "property": "relaxed structure and formation energy", "method": {"name": "r²SCAN", "program": "dft", "known_error": "On magnetic metals in our tests, it missed measured formation enthalpies by 0.08 eV per atom and volumes by 2% on average. Its competing phases and elements may have used any of our builds. Put on one zero, their energies agreed within 0.13 meV per atom in nine of ten, but about one magnetic run in fifty ended in another state."}, "notes": ["The hull is built from a list of measured and predicted phases of these elements, in the same method. Most of those were relaxed by a learned potential and then loosely by DFT, which in a few left the potential's cell as it was.", "In our tests the cohesive energies of 22 transition metals missed by 0.4 eV per atom on average, and a compound carries its elements' errors in proportion.", "The states at the Fermi level are averaged over about 0.1 eV.", "A label such as Ge1 counts that element's sites, in the structure's order.", "The formation energy is relative to ω-Ti (lower in r²SCAN than its usual form), ferromagnetic bcc Fe and diamond Ge.", "r²SCAN puts the magnetic metals Cr, Fe and Co too low in energy beside many of their compounds, so one that has been made can seem unstable, most of all where that element is among its competing phases. In our tests, the formation energies of CoSb, Co₂P, Zr₂Co, HfCo₂, FeGe, FeSi and Cr₃Si lay about 0.1 to 0.2 eV per atom above measured ones, but those of Pt's alloys with Cr or Fe (CrPt₃, FePt, FePt₃ and Fe₃Pt) lay about as far below.", "r²SCAN can give a metal moments that are too large, or that the real one lacks, and can choose the wrong order."], "structure": {"origin_choice": 2, "cell": {"a": 3.636, "c": 9.042}, "sites": [["Ti", "2c", 0.25, 0.25, 0.2721], ["Fe", "2a", 0.75, 0.25, 0], ["Ge", "2b", 0.75, 0.25, 0.5], ["Ge", "2c", 0.25, 0.25, 0.8108]], "relaxed_in": "r²SCAN", "before_relaxation": {"source": "a guess, made by putting other elements into a known structure and scaling its cell", "space_group": "P4/nmm", "origin_choice": 2, "cell": {"a": 3.721, "c": 8.506}, "sites": [["Ti", "2c", 0.25, 0.25, 0.249], ["Fe", "2a", 0.75, 0.25, 0], ["Ge", "2b", 0.75, 0.25, 0.5], ["Ge", "2c", 0.25, 0.25, 0.8375]]}}, "values": {"formation_energy_eV_per_atom": -0.35, "energy_above_hull_meV_per_atom": 35, "cohesive_energy_eV_per_atom": 4.63, "band_gap_eV": 0.0, "states_at_fermi_level_per_eV_per_atom": 0.44, "unenhanced_sommerfeld_coefficient_mJ_per_K2_per_mol_of_atoms": 1.04, "density_g_per_cm3": 6.92, "volume_Å3_per_atom": 14.94, "magnetic_order": "antiferromagnetic", "kind_of_order_is_decided_in_this_method": true, "net_moment_μB_per_formula_unit": 0.0, "dimensions_of_bonding": 3, "is_polar": false, "nearest_neighbours_Å": {"Fe–Ge": 2.5, "Ge–Ge": 2.57, "Ti–Ge": 2.68}, "neighbours": {"Ti": "8 Ge (4 at 2.68 and 4 at 2.75 Å) and 4 Fe at 3.06 Å [distorted cuboctahedron]", "Fe": "4 Ge at 2.50 Å, 4 Fe at 2.57 Å and 4 Ti at 3.06 Å [cuboctahedron]", "Ge1": "4 Ge at 2.57 Å and 4 Ti at 2.75 Å", "Ge2": "4 Fe at 2.50 Å and 4 Ti at 2.68 Å"}, "shortest_distances_of_other_pairs_Å": {"Ti–Ti": 3.64}, "lowest_mixture_of_other_formulas": [{"formula": "TiFeGe", "space_group": "Pnma", "share_of_atoms": 0.75, "formation_energy_eV_per_atom": -0.513, "structure_is_from": "our own calculations"}, {"formula": "Ge", "share_of_atoms": 0.25}], "energy_above_that_mixture_meV_per_atom": 35}, "notes_on_the_results": {"notes": ["DFT reaches this structure both by itself and after a learned potential has taken the relaxation's first steps. No distortion of lower symmetry was looked for, except any that an order of spins or orbitals brings, so the crystal may be unstable against one.", "Another structure of this formula, one from the Materials Project in space group Pbam, lies 5 meV per atom below the crystal, which counts as a tie, and its volume is about 4% smaller."]}, "run_times": {"relaxation_and_ground_state": ["The learned potential PET-OMat, first guess at the structure, which DFT may not use (8 atoms): 8 s on 4 vCPUs (AMD EPYC).", "r²SCAN single point, 10 runs: from 8 s (8 atoms, 392 k-points, spin-polarised, light settings) to 39 s (8 atoms, 784 k-points, spin-polarised) on 4 vCPUs, summing to 3.4 min.", "r²SCAN single point, 9 runs (spin-polarised): from 5 s (16 atoms, 128 k-points, light settings) to 54 s (16 atoms, 392 k-points) on 16 vCPUs, summing to 3.0 min.", "r²SCAN relaxation, 4 runs (spin-polarised): from 7 s (8 atoms, 294 k-points, 6 steps) to 38 s (16 atoms, 150 k-points, 6 steps) on 16 vCPUs, summing to 78 s.", "r²SCAN relaxation (8 atoms, 128 k-points, spin-polarised, 6 steps): 26 s on 4 vCPUs (Intel Xeon).", "r²SCAN single point with band energies (16 atoms, 392 k-points, bands at 124 k-points, spin-polarised): 18 s on 16 vCPUs (AMD EPYC).", "Together these used 89 vCPU-minutes."]}}